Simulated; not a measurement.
{"formula": "Sc8CoPd2", "space_group": "C2/m", "property": "relaxed structure and formation energy", "method": {"name": "r²SCAN", "program": "dft", "known_error": "On magnetic metals in our tests, it missed measured formation enthalpies by 0.08 eV per atom and volumes by 2% on average. Its competing phases and elements may have used any of our builds. Put on one zero, their energies agreed within 0.13 meV per atom in nine of ten, but about one magnetic run in fifty ended in another state."}, "notes": ["A learned potential took the relaxation's first steps, and DFT finished it. No distortion of lower symmetry was looked for, except any that an order of spins or orbitals brings, so the crystal may be unstable against one.", "The hull is built from a list of measured and predicted phases of these elements, in the same method. Most of those were relaxed by a learned potential and then loosely by DFT, which in a few left the potential's cell as it was.", "In our tests the cohesive energies of 22 transition metals missed by 0.4 eV per atom on average, and a compound carries its elements' errors in proportion.", "The states at the Fermi level are averaged over about 0.1 eV.", "A label such as Sc1 counts that element's sites, in the structure's order.", "The formation energy is relative to hcp Sc (ferromagnetic in r²SCAN, unlike the real metal; the moments lower that metal by about 40 meV per Sc atom), ferromagnetic fcc Co (lower in r²SCAN than its usual form) and fcc Pd (ferromagnetic in r²SCAN, unlike the real metal; the moments lower that metal by about 10 meV per Pd atom).", "Our list of phases has no other structure of this formula, so none was compared.", "r²SCAN puts the magnetic metals Cr, Fe and Co too low in energy beside many of their compounds, so one that has been made can seem unstable, most of all where that element is among its competing phases. In our tests, the formation energies of CoSb, Co₂P, Zr₂Co, HfCo₂, FeGe, FeSi and Cr₃Si lay about 0.1 to 0.2 eV per atom above measured ones, but those of Pt's alloys with Cr or Fe (CrPt₃, FePt, FePt₃ and Fe₃Pt) lay about as far below.", "r²SCAN can give a metal moments that are too large, or that the real one lacks, and can choose the wrong order."], "structure": {"cell": {"a": 15.828, "b": 4.762, "c": 6.327, "beta": 109.19}, "sites": [["Sc", "4i", 0.0951, 0, 0.4368], ["Sc", "4i", 0.1632, 0, 0.9616], ["Sc", "4i", 0.3031, 0, 0.7045], ["Sc", "4i", 0.4717, 0, 0.2071], ["Co", "2a", 0, 0, 0], ["Pd", "4i", 0.3181, 0, 0.3042]], "relaxed_in": "r²SCAN", "before_relaxation": {"source": "a calculated one from the Alexandria database", "space_group": "C2/m", "cell": {"a": 15.784, "b": 4.762, "c": 6.334, "beta": 109.35}, "sites": [["Sc", "4i", 0.094, 0, 0.433], ["Sc", "4i", 0.1613, 0, 0.9606], ["Sc", "4i", 0.3024, 0, 0.7054], ["Sc", "4i", 0.4727, 0, 0.207], ["Co", "2a", 0, 0, 0], ["Pd", "4i", 0.3184, 0, 0.3039]]}}, "values": {"formation_energy_eV_per_atom": -0.395, "energy_above_hull_meV_per_atom": 20, "cohesive_energy_eV_per_atom": 4.5, "band_gap_eV": 0.0, "states_at_fermi_level_per_eV_per_atom": 0.87, "unenhanced_sommerfeld_coefficient_mJ_per_K2_per_mol_of_atoms": 2.06, "density_g_per_cm3": 4.66, "volume_Å3_per_atom": 20.47, "magnetic_order": "ferrimagnetic", "kind_of_order_is_decided_in_this_method": true, "net_moment_μB_per_formula_unit": 0.17, "dimensions_of_bonding": 3, "is_polar": false, "nearest_neighbours_Å": {"Sc–Pd": 2.62, "Sc–Co": 2.67}, "neighbours": {"Sc1": "1 Co at 2.68 Å, 2 Pd at 2.96 Å and 10 Sc at 3.12 to 3.67 Å", "Sc2": "1 Co at 2.67 Å, 3 Pd (1 at 2.69 and 2 at 2.99 Å) and 9 Sc at 3.11 to 3.55 Å", "Sc3": "3 Pd (1 at 2.62 and 2 at 3.05 Å) and 10 Sc at 3.11 to 3.51 Å", "Sc4": "1 Pd at 2.70 Å, 2 Co at 2.82 Å and 10 Sc at 3.04 to 3.67 Å", "Co": "8 Sc (2 at 2.67, 2 at 2.68 and 4 at 2.82 Å) [cube]", "Pd": "9 Sc at 2.62 to 3.05 Å"}, "lowest_mixture_of_other_formulas": [{"formula": "Sc2Pd", "space_group": "Fd-3m", "share_of_atoms": 0.545, "formation_energy_eV_per_atom": -0.662, "structure_is_from": "the Materials Project"}, {"formula": "Sc", "share_of_atoms": 0.273}, {"formula": "ScCo", "space_group": "Pm-3m", "share_of_atoms": 0.182, "formation_energy_eV_per_atom": -0.295, "structure_is_from": "the Materials Project"}], "energy_above_that_mixture_meV_per_atom": 20}, "run_times": {"relaxation_and_ground_state": ["The learned potential PET-OMat, first guess at the structure, which DFT may not use (11 atoms): 9 s on 4 vCPUs (AMD EPYC).", "r²SCAN single point, 2 runs (11 atoms): 21 s (200 k-points, light settings) and 30 s (48 k-points, spin-polarised) on 4 vCPUs (AMD EPYC).", "r²SCAN single point, 16 runs (spin-polarised): from 15 s (11 atoms, 200 k-points, light settings) to 4.0 min (44 atoms, 144 k-points) on 16 vCPUs (AMD EPYC), summing to 15 min.", "r²SCAN relaxation (11 atoms, 200 k-points, spin-polarised, 5 steps): 35 s on 16 vCPUs (AMD EPYC).", "r²SCAN single point with band energies (11 atoms, 576 k-points, bands at 338 k-points, spin-polarised): 67 s on 16 vCPUs (AMD EPYC).", "Together these used 4.4 vCPU-hours."]}}